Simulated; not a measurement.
{"formula": "Fe3Al", "space_group": "Fm-3m", "property": "the elastic constants, and the bulk, shear and Young's moduli", "method": {"name": "small strains, starting from the crystal as relaxed in rVV10", "program": "VASP 6.6.1", "run_in": "rVV10", "as_run": ["VASP strained the relaxed crystal, in rVV10."], "in_general": "The cell is strained slightly along each independent direction, its atoms are relaxed, and the elastic constants are read from the stresses, in the ground state's own method and magnetic order. The moduli are Hill's means for a dense polycrystal at 0 K. They say how a perfect crystal gives at first, and nothing of when it yields or breaks. Our DFT code, VASP or ABINIT gives the forces and stresses, and our own scripts fit the constants to them. Outside our DFT code they also relax the atoms, and they correct VASP's stress for its cutoff."}, "notes": ["VASP strained the relaxed crystal, in rVV10."], "caution": "Some of these results are doubtful; see the notes after them.", "structure": {"cell": {"a": 5.752}, "sites": [["Fe", "4a", 0, 0, 0], ["Fe", "8c", 0.25, 0.25, 0.25], ["Al", "4b", 0.5, 0.5, 0.5]], "relaxed_in": "rVV10", "starting_structure": "a calculated one from the Materials Project"}, "values": {"bulk_modulus_in_GPa": 178, "shear_modulus_in_GPa": 76, "Young's_modulus_in_GPa": 199}, "notes_on_the_results": {"notes": ["Elastic constants in GPa (atoms relaxed under strains of about 2%): C₁₁ = 215, C₁₂ = 159, C₄₄ = 144.", "A polycrystal, by Hill's mean: bulk modulus 178 GPa, shear modulus 75.9 GPa, Young's modulus 199 GPa, Poisson's ratio 0.31. The crystal is so anisotropic that the mean is only a rough guide, since Reuss's and Voigt's bounds put the shear modulus between 54.2 and 97.5 GPa."]}, "run_times": {"this_calculation": ["The learned potential PET-OMat, finite-difference Hessian to precondition DFT's relaxation, 3 runs (4 atoms): 1 to 7 s each on 4 vCPUs (Intel Xeon), summing to 14 s.", "VASP, rVV10 relaxation in a fixed cell for the elastic constants, 3 runs (4 atoms, 18×18×18 k-mesh, spin-polarised): from 95 s (1 step) to 26 min (3 steps) on 16 vCPUs, summing to 40 min.", "Together these used 11 vCPU-hours."]}}